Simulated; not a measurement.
{"formula": "K2Zn3SiAs4", "space_group": "C222", "property": "spin–orbit splittings at the band edges", "method": {"name": "r²SCAN with spin–orbit coupling", "program": "dft", "known_error": "In our tests on 11 semiconductors with no atom heavier than tellurium, r²SCAN's split-off energies were typically 5% under the measured ones (in Carrier and Wei, arXiv:cond-mat/0403409), while its gaps are usually too narrow, and its spin splittings have had only one test against measurement (Sakano et al., arXiv:1205.3005)."}, "notes": ["The bands, and so the gap, were made self-consistent with spin–orbit coupling, with no atom moved.", "Coordinates of k are in the reciprocal axes of the conventional cell."], "caution": "Some of these results are doubtful; see the notes after them.", "structure": {"cell": {"a": 5.713, "b": 14.348, "c": 5.692}, "sites": [["K", "4k", 0.25, 0.25, 0.2471], ["Zn", "2a", 0, 0, 0], ["Zn", "2b", 0, 0.5, 0], ["Zn", "2c", 0.5, 0, 0.5], ["Si", "2d", 0, 0, 0.5], ["As", "8l", 0.234, 0.1051, 0.7339]], "relaxed_in": "r²SCAN", "starting_structure": "a calculated one from the Materials Project"}, "values": {"r²SCAN_gap_without_the_coupling_eV": 0.59, "r²SCAN_gap_with_the_coupling_eV": 0.52, "valence_top_at": "near k = (0, 0.5, 0)", "conduction_bottom_at": "Γ", "valence_spin_splitting_meV": 23, "conduction_spin_splitting_meV": 0, "conduction_spin_splitting_coefficient_α_eV_Å": 0.07}, "ground_state": {"method": "r²SCAN", "program": "dft", "energy_above_hull_meV_per_atom": 30, "magnetic_order": "none"}, "notes_on_the_results": {"notes": ["r²SCAN's gap with the coupling, 0.52 eV, is well under HSE06's with spin–orbit coupling, 0.90, which can make the spin splittings many times too large.", "Without the coupling, neither edge is a threefold level that lies clear of the other bands, so no split-off energy is given.", "Spins at the valence edge: the band's two branches lie 23 meV apart, with their spins along [0 1 0]. The edge is a valley away from the k-points at which time reversal makes them meet, so it has no linear coefficient. Of such points the band comes nearest to the edge at Γ, 8.9 meV lower, near which its branches part by 2αk, with α of 0.08 eV Å across [1 0 0] and next to nothing along it.", "Spins at the conduction edge: the band's two branches lie within 1 meV of each other. Near Γ they part by 2αk, with a linear coefficient α of 0.07 eV Å across [0 1 0] and next to nothing along it. The spins turn the opposite way to k as k goes round the point, in Dresselhaus's pattern. Their component along any one axis makes up at most 55% of their squared length, with each direction of k weighted by its splitting squared. Rashba's pattern makes up 0% of the spins' squared length, with the same weights.", "The remaining notes are on the crystal's structure and ground state.", "At its size, the gap in r²SCAN is typically 20 to 40% too narrow, by our tests, and can be under half the real one."]}, "run_times": {"this_property": ["r²SCAN+SOC single point with band energies (10 atoms, 64 k-points, with a search for the band edges over many further k-points): 19 s on 16 vCPUs (AMD EPYC)."]}}